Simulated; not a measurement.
{"formula": "Ba3GdScS6", "space_group": "R-3c", "property": "refractive index and optical absorption", "method": {"name": "r²SCAN+rVV10 by independent particles, moved to HSE06's gap, without excitons, local fields, phonons or spin–orbit coupling", "program": "dft", "known_error": "We have no test on magnets, and in our tests on 54 other crystals with direct gaps over 1.2 eV, it missed the refractive index measured below the gap by 3% on average."}, "notes": ["In a magnet one shift for all transitions is crude, and those within an ion's own shell, which colour many such crystals, are missing. r²SCAN+rVV10 misplaces the f levels of Gd, so the transitions from or to them are unreliable.", "The onsets share the error of HSE06's gap. In our tests on 150 semiconductors to which it gave 1 to 4 eV, HSE06 missed the measured gap by 0.3 eV on average, and was up to about 1 eV too narrow in ionic ones.", "Coordinates of k are in the reciprocal axes of the conventional cell.", "The remaining notes are on the crystal's structure and ground state.", "The gap in r²SCAN+rVV10 is typically 20 to 30% too narrow, by our tests.", "r²SCAN+rVV10 can choose the wrong magnetic order, or give one to a crystal that really has none."], "caution": "The crystal's structure or ground state is in some doubt; see the notes after the results.", "structure": {"cell": {"a": 12.077, "c": 13.845}, "sites": [["Ba", "18e", 0.3763, 0, 0.25], ["Gd", "6a", 0, 0, 0.25], ["Sc", "6b", 0, 0, 0], ["S", "36f", 0.0241, 0.1803, 0.3856]], "relaxed_in": "r²SCAN+rVV10", "starting_structure": "a guess, made by putting other elements into another crystal's structure, and relaxing or resizing it with learned potentials"}, "values": {"refractive_index_at_long_wavelengths": 2.33, "electronic_permittivity": 5.43, "refractive_index_at_589_nm": 2.47, "refractive_index_at_589_nm_by_polarisation": {"across c": 2.41, "along c": 2.59}, "birefringence_at_long_wavelengths": 0.115, "birefringence_at_589_nm": 0.176, "abbe_number": 11, "onset_of_direct_absorption_at_1_per_μm_eV": 2.94, "onset_above_band_gap_eV": 0.08, "onset_of_direct_absorption_at_10_per_μm_eV": 3.24, "direct_absorption_at_589_nm_per_μm": 0, "efficiency_of_an_ideal_solar_cell_0.5_μm_thick_by_direct_absorption_percent": 5.1}, "ground_state": {"method": "r²SCAN+rVV10", "program": "dft", "energy_above_hull_meV_per_atom": 0, "magnetic_order": "ferromagnetic", "kind_of_order_is_decided_in_this_method": false}, "notes_on_the_results": {"notes": ["Every transition is moved up by 0.65 eV, which makes the least direct gap 2.94 eV, as in HSE06. The band gap in HSE06 is 2.87 eV, and without phonons nothing is absorbed between the two.", "The transition across r²SCAN+rVV10's least direct gap, at a point near k = (0.28, 0.28, 0), is weak: its Kane energy 2|p|²/m is 0.40 eV, as a mean over polarisations (0.20 across c and 0.81 along c). The first transition at that point whose mean Kane energy is 1 eV or more lies 1.27 eV higher.", "The polarisations' onsets lie close together: their spread, from where one reaches 1 per μm to where all do, is 0.02 eV.", "Up to 10 eV, the mean ε₂, smoothed by 0.1 eV, has a peak of 7.9 at 7.1 eV.", "Sunlight (AM1.5G) offers 2.6 mA/cm² above the band gap of 2.87 eV, of which a film 500 nm thick on a mirror, with no reflection at its front, absorbs 2.2 by direct transitions. With only the radiative loss of a perfect absorber with that gap, a film's efficiency would be 5.1%.", "The remaining notes are on the crystal's structure and ground state.", "The magnetic order is undecided, since the lowest states are too close to rank with confidence.", "The gap depends on the order: in r²SCAN+rVV10 and on the same k-points, another state, with opposed spins and no net moment, has a gap that is 0.12 eV wider."]}, "run_times": {"this_property": ["HSE06 single point with band energies (22 atoms, 3×3×3 k-mesh, bands at 4 k-points, spin-polarised): 3.7 min on 16 vCPUs (Intel Xeon).", "r²SCAN+rVV10 single point with independent-particle optics (22 atoms, 80 k-points, 271 bands, k·p interpolation between the k-points, spin-polarised): 3.1 min on 16 vCPUs (Intel Xeon).", "r²SCAN+rVV10 single point with independent-particle optics (22 atoms, 80 k-points, 1 k-point for the optics, 104 empty bands, spin-polarised): 77 s on 16 vCPUs (Intel Xeon).", "Together these used 2.2 vCPU-hours."]}}